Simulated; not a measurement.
{"formula": "La2MnPt3Ga4", "space_group": "P-4m2", "property": "magnetic ground state among collinear orders", "method": {"name": "r²SCAN", "program": "dft", "known_error": "On metals of V to Ni other than oxides and halides in our tests, it told rightly whether a magnet has a net moment or is an antiferromagnet in 82 of 96, made strong magnets' net moments 14% too large on average, and gave moments to 13 of 22 that have no magnetic order. Its competing phases and elements may have used any of our builds. Put on one zero, their energies agreed within 0.13 meV per atom in nine of ten, but about one magnetic run in fifty ended in another state."}, "notes": ["The moments are spins alone, and a site's is that within a sphere whose radius is about 0.4 of its atom's shortest bond.", "A label such as Ga3 counts that element's sites, in the structure's order.", "The values with spin–orbit coupling rest on a further run, with no atom moved and the spins started along c. All the others leave it out.", "Plain r²SCAN's moments in the antiferromagnetic metals that we tested were about right where the measured ones are large, but 1 to 2 μB too high where those are about 2 μB or less. Plain r²SCAN also gives moments, small or large, to many metals that have no magnetic order."], "caution": "Some of these results are doubtful; see the notes after them.", "values": {"magnetic_order": "antiferromagnetic", "kind_of_order_is_decided_in_this_method": true, "net_moment_μB_per_formula_unit": 0.0, "site_moments_μB": {"Mn": [3.87, -3.87], "Ga3": [0.05, -0.05, 0.0]}, "with_spin_orbit": {"sizes_of_spin_moments_μB": {"Mn": 3.87}}, "without_it_on_the_same_k_points": {"sizes_of_spin_moments_μB": {"Mn": 3.87}}, "list_of_orders": [{"order": "spins opposed in half of the Mn–Mn pairs at 4.30 Å and half at 10.63 Å", "energy_meV_per_magnetic_atom": -36}, {"order": "the ground state's order (spins opposed in half of the Mn–Mn pairs at 4.30 Å and none at 10.63 Å)", "energy_meV_per_magnetic_atom": -30}, {"order": "spins opposed in half of the Mn–Mn pairs at 4.30 Å and all at 10.63 Å", "energy_meV_per_magnetic_atom": -23}, {"order": "parallel spins", "energy_meV_per_magnetic_atom": 0}, {"order": "spins opposed in all of the Mn–Mn pairs at 4.30 Å and all at 10.63 Å", "energy_meV_per_magnetic_atom": 97}]}, "structure": {"cell": {"a": 4.274, "c": 10.754}, "sites": [["La", "2g", 0, 0.5, 0.2557], ["Mn", "1a", 0, 0, 0], ["Pt", "1b", 0.5, 0.5, 0], ["Pt", "2g", 0, 0.5, 0.6297], ["Ga", "1c", 0.5, 0.5, 0.5], ["Ga", "1d", 0, 0, 0.5], ["Ga", "2g", 0, 0.5, 0.8645]], "relaxed_in": "r²SCAN", "starting_structure": "a calculated one from the Alexandria database"}, "ground_state": {"method": "r²SCAN", "program": "dft", "energy_above_hull_meV_per_atom": 23}, "notes_on_the_results": {"notes": ["By their coarse meshes of k-points, the list's energies can be several meV off.", "Spins are opposed in half of the Mn–Mn pairs at 4.27 Å and in all at 6.04 Å. The spins form alternating (100) layers, 4.3 Å apart.", "This is the lowest state found from seven collinear starts. The list's distances and energies, per Mn, are from rougher runs with fewer k-points, on the structure relaxed from parallel spins. With the two compared states relaxed and with the full k-points, this state lies 47 meV per Mn below parallel spins. The order that is lowest in the list ends 1.8 meV per Mn above this one. The list leaves out further states, from +2.4 up."]}}